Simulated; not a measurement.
{"material": "amorphous SiO₂/largely crystalline HfO₂ with an oxide layer of 75% Ta and 25% V", "family": "dipole layers between amorphous silica and largely crystalline hafnia", "design": {"dopant": "Ta", "codopant": "V", "share": 25}, "added_cations_1e14_per_cm2": {"Ta": 5.44, "V": 1.81}, "method": "Learned potentials made this structure. NEP89 quenched the two films, and PET-MAD relaxed them, and then, with every mass set to 25 u, melted the middle of the stack at 5000 K, held it at 3200 K for 4.5 ps, cooled it to 1400 K in 9 ps and then to 100 K, and relaxed it. r²SCAN at 500 eV (PAW, Γ point, dipole correction) then relaxed it for up to 12 steps, towards 0.12 eV/Å. Atoms tagged 0 stayed where the potentials put them, and those tagged 2 moved as one body. The undoped stacks' and crystalline oxides' values were calculated beforehand in the DFT code, with the same PAW files. A threshold shift is the vacuum step of a blank, which is the same stack with a layer of HfO₂, less this stack's.", "check_against_measurements": "This method missed its check: for six elements, differences between mean shifts were 0.32 V off, where 0.25 was allowed and predicting no change gives 0.44. That supports a large change's direction, and not its size. The other quantities are unchecked. No measured shift was compared for V.", "limits": "There is no silicon channel, gate metal or fixed charge, and the layer was put at the interface by hand. The potentials have no explicit long-range electrostatics. PET-MAD's energies favour large dipoles more than r²SCAN's do, so it probably exaggerates differences between layers. The slab's free faces can set its gap. The melt's height is fixed by an assumed volume for each oxide, which the added thickness mostly repeats.", "note": "This is one small glass. Its step scatters from glass to glass by 0.6 to 1.2 V, depending on the layer, so only the mean of many is a prediction. A state's shares are as the DFT code divides it among the atoms, and another division would give other shares.", "zero_of_the_shifts": "The blank only adds HfO₂ to HfO₂, which should shift nothing, yet its vacuum step lies 0.26 ± 0.05 V from that of the stack with no layer, for an unknown cause. So the zero of these shifts is unsure by about that much, and those from the blank were mostly more negative than the measured ones. This layer's mean shift is negative from the blank and positive from the stack with no layer, so the calculation doesn't show which way it moves a threshold.", "threshold_shift_of_all_cells_V": {"mean": -0.199, "standard_error": 0.051, "cells": 126, "mean_from_the_stack_with_no_layer": 0.058}, "r2SCAN": {"vacuum_step_hafnia_less_silica_eV": -1.404, "slab_gap_eV": 2.358, "highest_filled_state_shares": {"Si": 0.0, "O": 0.95, "Hf": 0.05, "Ta": 0.0, "V": 0.0}, "lowest_empty_state_shares": {"Si": 0.0, "O": 0.21, "Hf": 0.02, "Ta": 0.03, "V": 0.74}, "threshold_shift_V": -0.124, "largest_force_left_eV_per_angstrom": 0.601, "dopants": {"Ta": {"effective_coordination_number": 4.96, "oxygen_bond_angstrom": 1.93, "share_of_its_oxygens_on_Si": 0.35, "share_of_its_oxygens_on_Hf": 0.5}, "V": {"effective_coordination_number": 3.79, "oxygen_bond_angstrom": 1.71, "share_of_its_oxygens_on_Si": 0.0, "share_of_its_oxygens_on_Hf": 0.67}}, "Si_O_Si_bridges": 42, "oxygens_on_one_Si": 12, "O_O_bonds": 0}, "structure_from_the_learned_potentials": {"cell_angstrom": [10.5, 10.5, 30.0], "elements": "Si O O O O O O O O O Si O Si O O Si Si Si O O O O Si O O O O O Si O O Si O O O Si Si O O O O O O O O Si O Si O O Si Si Si O Si Si Si Si O O Si O O Si O O O Si O O Si O O O Hf Hf Hf O O Hf Hf O O O O Hf O O O Hf O O Hf O O O Hf O O Hf Hf Hf O Hf O O O O Hf O Hf O O O Hf Hf O O O O Hf O Hf O Hf O O O O Hf O O O O O O O Hf O O O O Hf Hf Ta Ta V O O O O O O O Ta Ta O O O Ta Ta O O O O O O V O O O O", "tags": "1011111110001011000010010010010011111100010010001011111110001100110001112112111111112222111212121212212112212222211121222121221212221121112112221111111111111111111111111111", "positions_angstrom": [[6.416, 4.092, 11.657], [1.604, 3.578, 8.681], [8.955, 1.772, 9.523], [8.966, 1.725, 12.115], [6.583, 5.264, 12.799], [8.486, 9.711, 9.868], [2.924, 1.161, 12.685], [5.698, 4.599, 10.32], [7.042, 1.482, 17.052], [5.848, 6.997, 9.044], [1.526, 3.075, 7.148], [8.261, 9.441, 5.417], [9.054, 2.705, 10.82], [1.726, 1.472, 7.083], [1.785, 0.609, 18.722], [10.344, 1.215, 12.77], [8.939, 3.014, 6.063], [4.393, 4.19, 7.09], [9.164, 0.213, 7.54], [5.529, 4.785, 6.032], [5.582, 2.837, 12.28], [5.599, 0.946, 6.245], [9.341, 0.075, 5.922], [9.127, 8.292, 12.064], [7.541, 5.536, 7.601], [2.897, 3.779, 6.484], [1.969, 1.328, 15.421], [0.413, 10.182, 5.66], [8.28, 0.438, 8.86], [2.558, 7.036, 14.722], [4.138, 5.215, 8.323], [7.196, 8.347, 6.049], [1.62, 5.594, 10.317], [7.1, 1.682, 14.032], [2.788, 0.37, 10.034], [2.228, 1.32, 11.238], [2.87, 9.631, 8.975], [1.942, 7.4, 12.173], [1.435, 9.415, 7.9], [3.192, 10.084, 6.012], [8.231, 4.339, 5.36], [9.184, 3.688, 15.141], [5.116, 2.912, 7.786], [6.744, 0.899, 8.575], [8.299, 7.064, 9.867], [7.1, 5.345, 6.042], [7.702, 2.66, 7.087], [7.386, 6.855, 8.545], [5.417, 0.148, 12.601], [7.171, 6.848, 5.361], [1.35, 3.986, 10.202], [4.914, 5.801, 9.615], [3.045, 0.96, 14.281], [7.852, 3.72, 11.09], [5.646, 1.596, 13.312], [8.167, 8.422, 10.772], [6.182, 9.228, 12.744], [1.708, 10.411, 6.644], [7.702, 8.119, 7.578], [9.097, 1.572, 5.271], [1.398, 6.788, 13.579], [10.35, 3.661, 10.692], [4.488, 10.1, 8.241], [6.295, 1.896, 7.384], [2.684, 8.206, 9.748], [2.766, 3.78, 15.357], [5.653, 8.899, 6.067], [4.717, 10.113, 6.632], [10.487, 3.394, 6.574], [2.335, 2.924, 10.963], [2.496, 6.908, 10.74], [4.01, 6.364, 10.821], [4.758, 5.955, 24.729], [0.898, 9.349, 21.006], [4.744, 6.951, 17.486], [6.196, 9.458, 23.202], [8.138, 4.152, 20.402], [4.511, 1.724, 14.518], [0.784, 5.926, 21.132], [8.271, 0.824, 20.781], [1.734, 9.003, 18.799], [0.523, 5.393, 16.381], [6.812, 3.869, 19.003], [6.057, 6.338, 21.164], [2.316, 5.957, 24.677], [0.946, 2.458, 23.197], [10.008, 9.457, 24.728], [5.082, 0.708, 22.911], [8.973, 6.501, 17.246], [0.795, 3.854, 14.883], [8.686, 9.166, 20.675], [10.331, 7.708, 22.914], [5.844, 2.154, 18.978], [5.083, 7.706, 22.915], [5.952, 9.166, 21.174], [10.332, 4.208, 22.913], [10.147, 7.692, 20.69], [2.316, 2.458, 24.67], [5.361, 7.644, 19.163], [8.862, 4.206, 24.306], [6.199, 2.457, 23.207], [4.281, 7.677, 20.936], [10.008, 5.957, 24.728], [7.153, 7.828, 20.259], [9.243, 2.486, 20.625], [5.082, 4.206, 22.914], [2.358, 0.705, 22.715], [7.434, 9.564, 13.679], [0.947, 5.958, 23.202], [2.316, 9.461, 24.675], [3.61, 4.205, 24.303], [7.567, 2.46, 24.684], [7.61, 4.203, 22.722], [4.177, 1.896, 20.087], [2.118, 4.557, 20.612], [0.702, 0.952, 16.951], [7.61, 0.713, 22.722], [1.39, 9.495, 16.713], [7.609, 7.707, 22.721], [4.757, 9.456, 24.726], [3.61, 0.706, 24.3], [4.572, 2.425, 17.402], [6.196, 5.956, 23.204], [8.044, 7.141, 14.624], [3.611, 7.706, 24.304], [7.567, 9.461, 24.675], [3.112, 9.843, 14.432], [2.36, 4.209, 22.716], [4.63, 8.505, 16.143], [8.861, 7.707, 24.304], [10.01, 2.456, 24.726], [10.331, 0.707, 22.91], [6.451, 6.636, 16.354], [8.578, 6.342, 20.436], [4.757, 2.455, 24.729], [0.577, 2.943, 17.014], [9.72, 0.21, 18.455], [2.621, 0.908, 20.558], [7.567, 5.958, 24.677], [0.289, 7.73, 18.885], [4.293, 5.06, 17.528], [2.359, 7.707, 22.72], [0.947, 9.457, 23.201], [8.862, 0.707, 24.305], [9.173, 8.793, 13.933], [2.825, 8.55, 15.755], [0.382, 4.497, 17.794], [9.567, 4.429, 18.861], [2.842, 7.692, 17.668], [6.402, 3.718, 15.728], [0.719, 0.783, 11.463], [6.717, 2.302, 21.031], [3.286, 9.284, 20.128], [0.233, 7.74, 14.166], [4.432, 3.812, 16.165], [6.19, 6.405, 14.254], [1.833, 4.618, 18.67], [0.536, 2.426, 13.535], [5.435, 7.941, 13.463], [8.205, 10.453, 17.474], [7.827, 2.528, 15.528], [1.543, 2.542, 21.032], [4.757, 5.496, 14.89], [8.802, 9.14, 15.99], [7.128, 0.479, 19.17], [9.272, 1.118, 16.139], [3.472, 5.945, 20.575], [8.009, 7.521, 16.587], [6.644, 8.648, 11.31], [10.111, 10.426, 13.724], [0.982, 5.26, 13.498], [7.552, 8.6, 18.035]]}, "structure_after_r2SCAN": {"cell_angstrom": [10.5, 10.5, 30.0], "elements": "Si O O O O O O O O O Si O Si O O Si Si Si O O O O Si O O O O O Si O O Si O O O Si Si O O O O O O O O Si O Si O O Si Si Si O Si Si Si Si O O Si O O Si O O O Si O O Si O O O Hf Hf Hf O O Hf Hf O O O O Hf O O O Hf O O Hf O O O Hf O O Hf Hf Hf O Hf O O O O Hf O Hf O O O Hf Hf O O O O Hf O Hf O Hf O O O O Hf O O O O O O O Hf O O O O Hf Hf Ta Ta V O O O O O O O Ta Ta O O O Ta Ta O O O O O O V O O O O", "tags": "1011111110001011000010010010010011111100010010001011111110001100110001112112111111112222111212121212212112212222211121222121221212221121112112221111111111111111111111111111", "positions_angstrom": [[6.513, 4.161, 11.742], [1.604, 3.578, 8.681], [8.89, 1.806, 9.547], [9.057, 1.705, 12.112], [6.508, 5.288, 12.944], [8.567, 9.71, 9.848], [3.048, 0.955, 12.652], [5.788, 4.62, 10.37], [7.4, 1.263, 17.091], [5.848, 6.997, 9.044], [1.526, 3.075, 7.148], [8.261, 9.441, 5.417], [9.089, 2.726, 10.848], [1.726, 1.472, 7.083], [2.224, 0.33, 18.739], [10.439, 1.152, 12.723], [8.939, 3.014, 6.063], [4.393, 4.19, 7.09], [9.164, 0.213, 7.54], [5.529, 4.785, 6.032], [5.812, 2.8, 12.299], [5.599, 0.946, 6.245], [9.341, 0.075, 5.922], [9.241, 8.226, 11.982], [7.541, 5.536, 7.601], [2.897, 3.779, 6.484], [2.166, 1.124, 15.294], [0.413, 10.182, 5.66], [8.28, 0.438, 8.86], [2.736, 7.038, 14.625], [4.138, 5.215, 8.323], [7.196, 8.347, 6.049], [1.675, 5.534, 10.324], [7.353, 1.536, 14.058], [2.847, 0.32, 10.012], [2.32, 1.249, 11.231], [2.885, 9.592, 8.954], [1.972, 7.332, 12.155], [1.435, 9.415, 7.9], [3.192, 10.084, 6.012], [8.231, 4.339, 5.36], [9.502, 3.507, 15.286], [5.116, 2.912, 7.786], [6.744, 0.899, 8.575], [8.354, 7.033, 9.823], [7.1, 5.345, 6.042], [7.702, 2.66, 7.087], [7.386, 6.855, 8.545], [5.619, 0.128, 12.544], [7.171, 6.848, 5.361], [1.424, 3.927, 10.222], [4.952, 5.772, 9.621], [3.328, 0.825, 14.23], [7.992, 3.841, 11.223], [5.917, 1.542, 13.296], [8.257, 8.396, 10.715], [6.267, 9.142, 12.679], [1.708, 10.411, 6.644], [7.702, 8.119, 7.578], [9.097, 1.572, 5.271], [1.512, 6.676, 13.57], [10.437, 3.598, 10.719], [4.488, 10.1, 8.241], [6.295, 1.896, 7.384], [2.694, 8.159, 9.715], [3.065, 3.538, 15.458], [5.653, 8.899, 6.067], [4.717, 10.113, 6.632], [10.487, 3.394, 6.574], [2.431, 2.858, 10.964], [2.53, 6.866, 10.717], [4.042, 6.336, 10.819], [5.381, 5.705, 24.772], [1.504, 9.174, 21.073], [5.258, 6.452, 17.491], [6.82, 9.208, 23.245], [8.586, 3.922, 20.406], [4.732, 1.698, 14.452], [1.397, 5.683, 21.184], [8.782, 0.587, 20.787], [2.362, 8.741, 18.737], [0.967, 5.119, 16.452], [7.2, 3.61, 19.065], [6.682, 6.066, 21.192], [2.939, 5.707, 24.721], [1.569, 2.207, 23.24], [10.632, 9.207, 24.772], [5.705, 0.458, 22.954], [9.666, 6.57, 17.034], [1.105, 3.638, 14.913], [9.264, 8.93, 20.66], [10.954, 7.457, 22.957], [6.27, 1.879, 19.026], [5.706, 7.456, 22.958], [6.546, 8.883, 21.187], [10.955, 3.958, 22.956], [10.754, 7.472, 20.743], [2.939, 2.207, 24.713], [5.913, 7.277, 19.142], [9.485, 3.956, 24.349], [6.822, 2.207, 23.25], [4.888, 7.4, 20.948], [10.632, 5.706, 24.772], [7.736, 7.578, 20.216], [9.725, 2.262, 20.561], [5.705, 3.956, 22.958], [2.981, 0.455, 22.758], [7.532, 9.416, 13.626], [1.57, 5.708, 23.246], [2.939, 9.211, 24.718], [4.233, 3.954, 24.346], [8.19, 2.21, 24.728], [8.233, 3.952, 22.765], [4.636, 1.551, 20.144], [2.705, 4.296, 20.664], [1.099, 0.675, 16.972], [8.233, 0.462, 22.765], [2.022, 9.29, 16.672], [8.232, 7.457, 22.764], [5.38, 9.206, 24.769], [4.233, 0.455, 24.343], [4.92, 2.055, 17.449], [6.819, 5.706, 23.248], [8.078, 7.083, 14.607], [4.234, 7.455, 24.347], [8.19, 9.21, 24.718], [3.737, 9.777, 14.547], [2.983, 3.958, 22.759], [5.307, 7.885, 15.858], [9.484, 7.456, 24.348], [10.633, 2.205, 24.769], [10.954, 0.456, 22.954], [7.042, 6.177, 16.573], [9.188, 6.14, 20.448], [5.38, 2.204, 24.772], [0.955, 2.647, 17.073], [10.174, -0.104, 18.401], [3.042, 0.596, 20.606], [8.19, 5.708, 24.72], [0.975, 7.443, 18.962], [4.655, 4.633, 17.76], [2.982, 7.456, 22.763], [1.57, 9.207, 23.244], [9.485, 0.456, 24.348], [9.29, 8.695, 13.846], [3.441, 8.329, 15.687], [0.762, 4.208, 17.836], [9.844, 4.257, 18.758], [3.518, 7.525, 17.549], [6.659, 3.447, 15.786], [0.8, 0.74, 11.413], [7.232, 2.037, 21.077], [3.861, 8.968, 20.085], [0.261, 7.519, 14.131], [4.735, 3.493, 16.276], [6.23, 6.49, 14.42], [2.165, 4.306, 18.783], [0.686, 2.316, 13.506], [5.459, 7.862, 13.314], [8.602, 10.246, 17.473], [8.136, 2.33, 15.57], [2.066, 2.277, 21.094], [5.009, 5.366, 15.294], [8.968, 9.011, 15.903], [7.604, 0.25, 19.203], [9.634, 0.92, 16.165], [4.063, 5.672, 20.572], [8.386, 7.333, 16.583], [6.737, 8.606, 11.236], [10.204, 10.329, 13.636], [1.294, 5.102, 13.58], [8.024, 8.383, 18.068]]}, "run_times": ["melt and quench of 2 cells with the learned potential PET-MAD, 64 runs (172 atoms): 2,149 to 5,078 s each on 4 vCPUs (AMD EPYC, Intel Xeon).", "r²SCAN relaxation, 128 runs (172 atoms): 144 to 738 s each on 16 vCPUs (AMD EPYC, Intel Xeon).", "HSE06 single point, 4 runs (172 atoms): 580 to 1,245 s each on 16 vCPUs (AMD EPYC, Intel Xeon)."]}